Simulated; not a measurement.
{"formula": "Y5Sc", "space_group": "P-62m", "property": "a calculation that gave no result", "of": {"calculation": "magnetocrystalline anisotropy", "settings": {"functional": "r2SCAN", "self-consistent": false}}, "method": {"name": "magnetocrystalline anisotropy, for the crystal as relaxed in r²SCAN", "program": "dft"}, "notes": ["The remaining notes are on the crystal's structure and ground state.", "r²SCAN can give a metal moments that are too large, or that the real one lacks, and can choose the wrong order."], "structure": {"cell": {"a": 6.211, "c": 5.779}, "sites": [["Y", "2c", "1/3", "2/3", 0], ["Y", "3g", 0.3235, 0, 0.5], ["Sc", "1a", 0, 0, 0]], "relaxed_in": "r²SCAN", "starting_structure": "a calculated one from the Open Quantum Materials Database"}, "ground_state": {"method": "r²SCAN", "program": "dft", "energy_above_hull_meV_per_atom": 20, "magnetic_order": "ferromagnetic"}, "notes_on_the_results": {"notes": ["The anisotropy is not settled, since the spins' response to spin–orbit coupling could not be solved."]}, "run_times": {"this_calculation": ["r²SCAN single point with force-theorem magnetic anisotropy, stopped by an error (6 atoms, 252 k-points, spin-polarised): 37 s on 16 vCPUs (AMD EPYC)."]}}